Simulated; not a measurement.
{"formula": "C6H4Cl2", "space_group": "P2_1/c", "property": "orbital make-up of the electronic states", "method": {"name": "r²SCAN+rVV10, with Löwdin's projections of the states", "program": "our DFT code", "known_error": "In our tests on 61 crystals, our DFT code and VASP agreed within 0.05 eV on a centre and 1 point on a share nine times in ten, but another choice of orbitals often changes a share by 10 to 60% of itself, and typically moves a centre by 0.1 eV, or by 0.3 for an early metal's d and 0.7 for a metal's p."}, "notes": ["Our DFT code projects the states on free atoms' orbitals, made orthogonal by Löwdin's method, and our own script averages over energy, so counts and shares are approximate.", "A shell's centre is the mean energy of the middle 80% of its filled states, over all its element's atoms, and its marks are the means around their 10% and 90% points. Its count includes its share of the bonds, so a formally empty shell has one too.", "Energies are from the valence-band top, and states are counted down to −12 eV, or −17 for C 2p and Cl 3p. A shell may have gaps between its marks, so its centre is a mean and needn't be a level. Weight in a distant band can pull a mark far out, and the centre too.", "The shares of the highest filled and the lowest empty state are means over any states that are degenerate with them. Those within 0.3 eV can differ, since a flatter band nearby can outweigh that state.", "The rest of the states lies in shells that aren't named, such as most elements' outer s, or in no orbital, as between the atoms.", "The remaining notes are on the crystal's structure and ground state.", "In a crystal of molecules, the gap in r²SCAN+rVV10 was typically 35 to 45% narrower than by G₀W₀ in our tests."], "values": {"filled_shells": {"C 2p": {"electrons_per_atom": 3.0, "centre_eV": null, "lower_mark_eV": null, "upper_mark_eV": -0.7}, "H 1s": {"electrons_per_atom": 0.7, "centre_eV": -5.61, "lower_mark_eV": -9.8, "upper_mark_eV": -3.3}, "Cl 3p": {"electrons_per_atom": 5.1, "centre_eV": -2.94, "lower_mark_eV": -6.3, "upper_mark_eV": -1.2}}, "shares_within_0.3_eV_of_the_valence_band_top_percent": {"C 2p": 64, "Cl 3p": 35, "the rest": 1}, "shares_within_0.3_eV_of_the_conduction_band_bottom_percent": {"C 2p": 89, "Cl 3p": 1, "H 1s": 1, "the rest": 9}, "shares_of_the_highest_filled_state_percent": {"C 2p": 64, "Cl 3p": 35, "the rest": 1}, "shares_of_the_lowest_empty_state_percent": {"C 2p": 86, "Cl 3p": 2, "H 1s": 1, "the rest": 11}}, "structure": {"cell": {"a": 3.82, "b": 5.618, "c": 13.85, "beta": 100.03}, "sites": [["C", "4e", 0.0101, 0.0669, 0.0975], ["C", "4e", 0.1496, 0.7152, 0.4776], ["C", "4e", 0.158, 0.6466, 0.5742], ["H", "4e", 0.0174, 0.1177, 0.1732], ["H", "4e", 0.2669, 0.6183, 0.9602], ["Cl", "4e", 0.3603, 0.6682, 0.1683]], "relaxed_in": "r²SCAN+rVV10", "starting_structure": "a measured one from the Crystallography Open Database"}, "ground_state": {"method": "r²SCAN+rVV10", "program": "our DFT code", "energy_above_hull_meV_per_atom": 184, "magnetic_order": "none"}, "notes_on_the_results": {"notes": ["Part of C 2p lies far down, among the s bands, which pull its lower mark down to −11.6 eV, and can pull its centre too, which comes out at −5.10 eV, so neither is given as a value.", "The remaining notes are on the crystal's structure and ground state.", "Its volume ends 9% smaller than in the measured structure from which it began. The calculation leaves out thermal and zero-point expansion."]}, "run_times": {"this_property": ["Our DFT code, r²SCAN+rVV10 single point with density of states (24 atoms, 105 k-points, 600-point k-mesh for the density of states): 24 s on 16 vCPUs (AMD EPYC)."]}}